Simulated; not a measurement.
{"formula": "ZnO", "space_group": "P6_3mc", "property": "point defect", "of": {"defect": "Zn vacancy"}, "method": {"name": "r²SCAN supercell at one k-point, searched from several starting structures in PBEsol, corrected for its size, and set against HSE06's band edges, with the energies of the states that are stable or nearly so from a larger supercell of 140 atoms", "program": "VASP 6.6.1, with our DFT code for the band edges and the permittivity, and pydefect 0.10.1 for the correction", "known_error": "This sort of defect wasn't checked systematically, but donors' levels deeper than 0.1 eV were 0.4 eV from measured ones on average, and anion vacancies' 0.6 eV, and localised holes were up to 0.8 eV too deep; formation energies were 0.5 eV off for Schottky and Frenkel pairs, nearly all in halides, and a like calculation of neutral oxygen vacancies was 0.8 eV off; those tests had no larger supercell."}, "notes": ["Charges from +2 to −2 were calculated, in a supercell of 72 atoms whose images lie 9.7 Å apart. There, at one mean-value k-point, away from Γ, VASP relaxed 28 defect structures with PBEsol, and then, with r²SCAN, the best at each charge that the defect held. A relaxation stops, often at its first step in the second functional, once it is predicted to gain under 4 meV more in the first or 8 meV in the second, and that gain is counted. One that runs out of steps may have up to 50 meV left. The size correction (after Kumagai and Oba) uses a static permittivity of 8.8 to 9.7 by axis.", "At a charge of 0 or above, the vacancy's holes can bond the anions around it in many ways. So further starting structures brought those anions together, or moved one towards the empty site. The most promising new structures, if any, were also relaxed in r²SCAN, and count where it finds them clearly lower. A still lower one isn't ruled out.", "O₂ is taken as no richer than at 1000 K and 1 bar, and all else is at 0 K.", "The remaining notes are on the crystal's structure and ground state.", "The gap of an oxide of Zn, Cd, In or tetravalent Sn in r²SCAN is often half the real one."], "caution": "Some of these results are doubtful; see the notes after them.", "values": {"host_band_gap_eV": 2.53, "stable_charges": [0, -1, -2], "further_charges_may_be_stable": true, "transition_levels": [{"charges": "0/-1", "above_valence_band_eV": null, "below_conduction_band_eV": null}, {"charges": "-1/-2", "above_valence_band_eV": null, "below_conduction_band_eV": null}], "formation_energy_with_fermi_level_at_valence_band_top_eV": {"0": null, "-1": null, "-2": 6.61}, "formation_energy_with_fermi_level_in_mid_gap_eV": null, "growth_for_these_energies": {"favours_the_defect": "most", "chemical_potentials_from_elements_at_0_K_eV": {"Zn": -2.17}, "in_equilibrium_with": ["O₂ gas at 1000 K and 1 bar"]}, "opposite_growth": {"chemical_potentials_from_elements_at_0_K_eV": {"Zn": 0.0}, "in_equilibrium_with": ["elemental Zn"], "adds_to_formation_energy_eV": 2.17}, "unpaired_electrons": {"-1": 1, "-2": 0}}, "structure": {"cell": {"a": 3.235, "c": 5.212}, "sites": [["Zn", "2b", "1/3", "2/3", 0], ["O", "2b", "1/3", "2/3", 0.3795]], "relaxed_in": "r²SCAN", "starting_structure": "a measured one from the Crystallography Open Database"}, "ground_state": {"method": "r²SCAN", "program": "our DFT code", "energy_above_hull_meV_per_atom": 0, "magnetic_order": "none"}, "notes_on_the_results": {"notes": ["Aligned by the mean electrostatic potential, HSE06's valence-band top lies 0.92 eV below r²SCAN's, and its conduction-band bottom 0.38 eV above r²SCAN's, whose gap is 1.23 eV with the supercell's settings. Unless it is said below, a deep level stays put while those edges move, so its depth changes by that edge's shift.", "With r²SCAN, VASP also relaxed the states that are stable or nearly so in a larger supercell, of 140 atoms whose images lie 12.4 Å apart, and corrected them likewise. That changed their energies by +0.16 eV at −1 with the hole trapped and −0.09 eV at −2. The results include those changes, while the structures, the relaxation that follows a capture and any other state's energy are the first cell's. Counting from the valence-band top, the first cell alone gave (0/−1) not settled; (−1/−2) at 1.56 eV. Not all of that is settled. A still larger cell might move (−1/−2) and the formation energy by up to as much again, either way.", "The level (0/−1) isn't given: a further hole may well be held like the one before it, but this method can't show how deeply. At the level (−1/−2) the hole is localised on a single O (one with 3 Zn neighbours). Its energy is taken from the orbital that it empties, in the distorted cell with that orbital filled, since r²SCAN would spread it out, and moves with the valence-band top from r²SCAN to HSE06. It isn't known whether the defect can turn positive. It isn't clear whether one of its orbitals shifts with a band edge from r²SCAN to HSE06, which leaves its formation energy and its level (−1/−2) unsettled.", "At a charge of −2, its 4 nearest O (at first 1.97 Å away) move about 0.2 Å outwards. At a charge of −1 the defect has the localised hole. 50% of its orbital is on one O, with 13% in all on two more O nearby. The first O's 3 bonds to Zn, of 1.89 Å, lengthen by 0.05 Å.", "At a charge of 0 it or the atoms near it can rearrange, but the best such structure that was found misses being stable by 0.34 eV where it comes nearest: one O atom nearby moves 1.2 Å, and then has 1 O at 1.57 Å.", "At a charge of −1 the defect can capture an electron from the conduction-band bottom, which frees 1.23 eV. Its luminescence isn't settled, since its level (−1/−2) turns on whether one of its orbitals moves with a band edge, which is in doubt, so these numbers are only for information. The atoms then move, by 1.5 amu^½ Å in mass-weighted distance, and give 0.48 eV to phonons, so the emission peaks at 0.74 eV. Of that relaxation, 0.26 eV is the correction for the cell's size, mostly for the ions' polarisation beyond it. The motion and its forces are only those within the cell. By the forces that set off that motion, the phonons' mean energy is 53 meV, and so the Huang–Rhys factor is 9.1. That makes the band 0.38 eV wide at half its height in the cold, and 0.43 eV at 300 K. The two states' parabolas cross 0.29 eV up, which is the classical barrier to capture without light. Any error in HSE06's gap passes into these energies.", "These further numbers aren't settled. States at a charge of +2 and +1 aren't counted, since this method can't put a further, loosely held hole on the same footing as the trapped first one. If they are counted, then by r²SCAN's own states, at +2, +1, 0, −1 and −2, without the trapped one, the metastable (0/−1) lies 0.46 eV above the valence-band top, (+2/+1) lies 0.56 eV above the valence-band top and (+1/−1) lies 0.57 eV above the valence-band top. A carrier in a wide orbital is counted from its band edge there, and moves with it from r²SCAN to HSE06. The energy of so spread a hole depends on the cell. At its one k-point, the perfect crystal's highest filled level lies 0.10 eV below the valence-band top.", "These numbers aren't settled, and are only for information. With the Fermi level at the valence-band top, the formation energy came out at 5.11 eV or less at a charge of 0 and 5.31 eV at −1. A bound isn't a run's energy, but that of the next charge with a weakly bound carrier added. Counted from the valence-band top, the runs put the level (−1/−2) at 1.30 eV. In mid-gap the formation energy came out at 4.04 eV.", "In GaN, two holes that spread as far over their neighbours as this one still came out about 0.2 eV too deep in the larger supercell. Only the nearest neighbours are listed, so longer bonds may be left out. HSE06 often makes so wide a gap too narrow, by a few tenths of an eV or, in the widest, by over 2 eV, so levels may lie further from one edge or both than is given, and one just inside the true gap may be missed. The edges' error also passes into the formation energies of charged states, and of those with a shallow or localised carrier."]}, "run_times": {"this_property": ["Our DFT code, r²SCAN single point (4 atoms, 245 k-points): 4 s on 4 vCPUs (Intel Xeon Platinum 8488C).", "Our DFT code, HSE06 single point with band energies (4 atoms, 405 k-points, bands at 1 k-point): 16 s on 16 vCPUs (AMD EPYC).", "Our DFT code, r²SCAN single point with band energies (4 atoms, 486 k-points, bands at 4 k-points): 6 s on 4 vCPUs (Intel Xeon Platinum 8488C).", "Our DFT code, r²SCAN DFPT Γ-point phonons, permittivity and Born charges with their ground state (4 atoms, 600 k-points, further k-points of its own for the field's response): 44 s on 4 vCPUs (Intel Xeon).", "pydefect, finite-size charge corrections, 31 runs: 2 to 5 s each on 4 vCPUs (Intel Xeon), summing to 69 s.", "Its runs, timed or not, include those on the perfect crystal, and any on an element, but not those behind its hull of competing phases."]}}